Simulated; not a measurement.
{"formula": "BaCuRuO5", "space_group": "P-1", "property": "lattice thermal conductivity", "of": {"temperature_K": 300}, "method": {"name": "harmonic phonons by finite displacements in r²SCAN", "program": "Our DFT code for the forces and phonopy 4.13 for the interpolation, with our own scripts for the force constants and sums", "known_error": "In our tests of r²SCAN, 11 of 136 crystals with a measured structure had an imaginary mode, and in 7 crystals whose lowest mode was at 20i to 73i cm⁻¹, VASP's lay within 9 cm⁻¹ of it."}, "notes": ["The electrons are smeared by 0.15 eV, which weakens any anomaly that comes from the Fermi surface.", "The k-points can move a metal's low modes far: in our tests a denser mesh raised one by half in one metal, and made a large imaginary one real in another.", "The spectrum is that of this magnetic state, and weak moments that the real metal lacks could hide an instability.", "Wavevectors q are in the reciprocal axes of the conventional cell.", "The remaining notes are on the crystal's structure and ground state.", "r²SCAN binds monovalent Cu in oxides too weakly against divalent Cu and the metal, by about 0.1 eV for each Cu atom in our test against measurement. So it makes Cu₂O unstable against CuO and Cu, though the real one is stable.", "Without a U, r²SCAN can turn an insulating oxide or halide with moments into a metal.", "r²SCAN can give a metal moments that are too large, or that the real one lacks, and can choose the wrong order."], "caution": "The crystal's structure or ground state is in some doubt; see the notes after the results.", "structure": {"cell": {"a": 5.598, "b": 5.964, "c": 7.275, "alpha": 110.93, "beta": 97.42, "gamma": 108.38}, "sites": [["Ba", "2i", 0.3599, 0.6921, 0.1797], ["Cu", "2i", 0.2852, 0.6562, 0.6717], ["Ru", "1a", 0, 0, 0], ["Ru", "1b", 0, 0, 0.5], ["O", "2i", 0.0378, 0.1503, 0.7969], ["O", "2i", 0.0654, 0.7047, 0.8458], ["O", "2i", 0.2593, 0.8673, 0.5443], ["O", "2i", 0.2628, 0.3159, 0.5509], ["O", "2i", 0.3631, 0.1903, 0.119]], "relaxed_in": "r²SCAN", "starting_structure": "a calculated one from the Alexandria database"}, "values": {"conductivity_W_per_m_K": null}, "ground_state": {"method": "r²SCAN", "program": "our DFT code", "energy_above_hull_meV_per_atom": 98, "magnetic_order": "ferrimagnetic"}, "notes_on_the_results": {"notes": ["No conductivity was calculated, since the Boltzmann equation needs every phonon to be real.", "There are imaginary modes at 1 of the 8 wavevectors that were calculated. The lowest calculated mode is 40i cm⁻¹ at q = (0, 1/2, 0). It has 39% of its kinetic energy on O, 25% on Cu, 25% on Ru and 11% on Ba. O moves furthest. So in r²SCAN the crystal would distort at 0 K, but that functional can invent such a mode in a magnetic metal. In our test it gave a stable ferromagnet (hcp Co) a mode of about 250i cm⁻¹ in two codes, where PBEsol has a real one at 266 cm⁻¹.", "The remaining notes are on the crystal's structure and ground state.", "The crystal's relaxation began in space group C2/c with 16 atoms in the primitive cell, and didn't keep that symmetry.", "The ground state leaves out spin–orbit coupling, which is strong on Ru, and can change or remove the moments, and with them the order and any gap."]}, "run_times": {"this_property": ["Our DFT code, r²SCAN single point, 314 runs (spin-polarised): from 22 s (16 atoms, 256 k-points) to 10 min (32 atoms, 288 k-points) on 16 vCPUs, summing to 18 h.", "phonopy, phonon spectrum and thermal properties from given force constants (16 atoms): 2 s on 4 vCPUs (AMD EPYC).", "phonopy, phonon density of states from given force constants (16 atoms): 1 s on 4 vCPUs (AMD EPYC).", "Together these used 283 vCPU-hours."]}}